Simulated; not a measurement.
{"formula": "C6H15BrN3NaO3", "space_group": "P31c", "property": "band gap", "method": {"name": "HSE06, without phonons or spin–orbit coupling, but for the values that name the coupling", "program": "dft"}, "structure": {"cell": {"a": 7.984, "c": 8.732}, "sites": [["Na", "2b", "1/3", "2/3", -0.0035], ["C", "6c", 0.1402, 0.4986, 0.4018], ["C", "6c", 0.1619, 0.6909, 0.3509], ["O", "6c", 0.1317, 0.6867, 0.1893], ["N", "6c", 0.0505, 0.3904, 0.8583], ["H", "6c", 0.0565, 0.2695, 0.886], ["H", "6c", 0.0601, 0.4, 0.7422], ["H", "6c", 0.0493, 0.708, 0.4087], ["H", "6c", 0.0913, 0.781, 0.166], ["H", "6c", 0.1461, 0.5043, 0.5274], ["Br", "2a", 0, 0, 0.1014]], "relaxed_in": "r²SCAN+rVV10", "starting_structure": "a measured one from the Crystallography Open Database"}, "values": {"band_gap_eV": 5.84, "gap_type": "indirect", "valence_top_at": "M", "conduction_bottom_at": "Γ", "least_direct_gap_eV": 5.93, "least_direct_gap_at": "Γ", "band_gap_with_spin_orbit_eV": 5.83}, "ground_state": {"method": "r²SCAN+rVV10", "program": "dft", "energy_above_hull_meV_per_atom": 130, "band_gap_eV": 4.75, "magnetic_order": "none"}, "notes_on_the_results": {"notes": ["The gap with spin–orbit coupling is HSE06's, less the 0.01 eV that the coupling takes from the gap in r²SCAN on this structure."], "on_the_method": {"known_error": "In our tests on crystals other than halides to which it gave 4 to 6 eV, HSE06 missed 14 measured band gaps by 0.4 eV on average, nearly always too narrow, and 28 edges of absorption by as much, either way."}}, "run_times": {"this_property": ["HSE06 single point with band energies (58 atoms, 12 k-points, bands at 3 k-points): 36 s on 16 vCPUs (AMD EPYC).", "r²SCAN single point (58 atoms, 3×3×3 k-mesh): 23 s on 4 vCPUs (AMD EPYC).", "r²SCAN single point (58 atoms, 96 k-points): 14 s on 16 vCPUs (AMD EPYC).", "r²SCAN single point with band energies, 2 runs (58 atoms, 3×3×3 k-mesh): 21 s (bands at 32 k-points) and 22 s (bands at 38 k-points) on 16 vCPUs (AMD EPYC).", "r²SCAN+SOC single point with band energies (58 atoms, 3×3×3 k-mesh, with a search for the band edges over many further k-points): 73 s on 16 vCPUs (AMD EPYC).", "Together these used 46 vCPU-minutes.", "Of these, the runs added for a study of the band edges with spin–orbit coupling (methods run: r²SCAN, r²SCAN+SOC) used 36 vCPU-minutes.", "A calculation may also rest on runs that weren't added for it."]}}